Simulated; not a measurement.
{"formula": "DyPdSn", "space_group": "Pnma", "property": "electric field gradients and quadrupole couplings", "method": {"name": "r²SCAN", "program": "our DFT code", "known_error": "In our tests on 74 crystals, 83 quadrupole couplings of various elements lay typically 10% from the measured ones, and within 25% four times in five, though small ones can be far off."}, "notes": ["The gradients are for atoms at rest. Vzz is the tensor's principal value of largest size. A coupling is the size of eQVzz/h, for the isotope's tabulated quadrupole moment Q (Stone, IAEA, INDC(NDS)-0833, 2021).", "Spin–orbit coupling is left out, which can move the gradients at and beside Sn. In our tests it moved some heavy elements' by next to nothing, and Bi's in Bi₂Se₃ by over half.", "The gradient at Pd is what is left of large parts that cancel. In our repeats of gradients over 0.3 × 10²¹ V/m² that passed our other checks, our DFT code's and VASP's sizes differed by over a quarter at 3 of 36 sites of Pd and 12 of 55 of Pt.", "In our tests on five metals of lanthanides with 4f in the core, each relaxed in both codes, our DFT code's and VASP's gradients at atoms other than the lanthanide and Pt differed by up to a quarter, and small ones and their asymmetries by more.", "Any hyperfine field from the 4f moments of Dy is left out.", "The remaining notes are on the crystal's structure and ground state.", "A real form can lie above another if it is made at high pressure or temperature. DFT can also misrank two forms, as r²SCAN puts rutile above anatase, and hcp Co above bcc.", "Dy is calculated as trivalent, with its 4f electrons held in the core, so their moment and levels are left out. Its PAW file is pslibrary's, regenerated with an added f projector that was set by agreement with VASP.", "The ground state's values with spin–orbit coupling are our DFT code's without it, plus the changes that VASP finds in r²SCAN, since our DFT code can't add it with our PAW files that hold 4f electrons in the core."], "caution": "Some of these results are doubtful; see the notes after them.", "values": {"sites": {"Dy": {"Vzz_1e21_V_per_m2": null}, "Pd": {"Vzz_1e21_V_per_m2": 4.68, "asymmetry": 0.3, "Vzz_axis": "towards a neighbouring Sn", "isotope": "105Pd", "quadrupole_coupling_size_MHz": 74.7, "highest_NQR_line_MHz": 22.0}, "Sn": {"Vzz_1e21_V_per_m2": 11.7, "asymmetry": 0.0}}}, "structure": {"cell": {"a": 7.194, "b": 4.615, "c": 7.912}, "sites": [["Dy", "4c", -0.0095, 0.25, 0.2073], ["Pd", "4c", 0.203, 0.25, 0.5832], ["Sn", "4c", 0.3041, 0.25, 0.9118]], "relaxed_in": "r²SCAN", "starting_structure": "a measured one from the Crystallography Open Database"}, "ground_state": {"method": "r²SCAN", "program": "our DFT code", "energy_above_hull_meV_per_atom": 8, "magnetic_order_without_4f_moments": "none"}, "notes_on_the_results": {"notes": ["In 10²¹ V/m², Vzz comes out as −2.38 (asymmetry 0.51) at Dy. That isn't given as a value, since the 4f electrons are frozen as a round shell, which leaves out their own gradient.", "By Löwdin's projections, Pd's d orbitals hold 9.30 electrons, and dxy + dx²−y² − (dxz + dyz)/2 − dz² is −0.03, with z along the axis of Vzz. These counts move charge from anions to cations, so they compare only between sites with like neighbours, and to about 0.03 electron. A positive imbalance makes Vzz more positive, but uneven p orbitals, which aren't counted, often outweigh it.", "At Sn, a coarser mesh of k-points may change the gradient by up to a quarter, or by 0.04 × 10²¹ V/m² where it is small.", "The remaining notes are on the crystal's structure and ground state.", "The crystal lies 8 meV per atom above another structure of this formula, one built by analogy with a form of DyPtSn, in space group P-62m."]}, "run_times": {"this_property": ["Our DFT code, r²SCAN single point with electric field gradients, 2 runs (12 atoms): 11 s (350 k-points) and 24 s (672 k-points) on 16 vCPUs (AMD EPYC).", "Our DFT code, r²SCAN single point (12 atoms, 350 k-points): 24 s on 16 vCPUs (AMD EPYC).", "Together these used 16 vCPU-minutes."]}}